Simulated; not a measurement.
{"formula": "CuAl2", "space_group": "I4_1/amd", "property": "Bader charges", "method": {"name": "r²SCAN, with Bader's analysis of the density", "program": "our DFT code", "known_error": "In our tests on over 100 crystals, our DFT code's and VASP's mean charges of an element differed by 0.01 e in the median, and by about 0.3 e at most, in perchlorates, where our DFT code's match a calculation with all the electrons."}, "notes": ["A Bader charge is not an oxidation state: in a salt it's usually smaller, and in an alloy it also counts how the atoms share the space.", "Our own script averages the atoms' charges, and gives any maximum of the density on a bond between two like atoms of a non-metal or metalloid to those atoms.", "Electrons between the atoms, as in an electride, count as an atom's unless the density has a maximum there."], "values": {"mean_charges_e": {"Cu": -1.42, "Al": 0.71}, "mean_basin_volumes_Å3": {"Cu": 18.0, "Al": 13.2}}, "structure": {"origin_choice": 2, "cell": {"a": 2.786, "c": 22.882}, "sites": [["Cu", "4a", 0, 0.75, 0.125], ["Al", "8e", 0, 0.25, 0.3025]], "relaxed_in": "r²SCAN", "starting_structure": "a calculated one from the Alexandria database"}, "ground_state": {"method": "r²SCAN", "program": "our DFT code", "energy_above_hull_meV_per_atom": 120, "magnetic_order": "none"}, "notes_on_the_results": {"notes": ["The remaining notes are on the crystal's structure and ground state.", "The crystal lies 120 meV per atom above another structure of this formula, one from the Materials Project in space group Fm-3m."]}, "run_times": {"this_property": ["Our DFT code, r²SCAN single point with Bader charges (6 atoms, 1,323 k-points): 37 s on 4 vCPUs (Intel Xeon)."]}}